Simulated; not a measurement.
{"formula": "Cu6MnTaSe8", "space_group": "F-43m", "property": "magnetic ordering temperature, exchange couplings and magnons", "method": {"name": "r²SCAN linear response, with a classical Monte Carlo", "program": "The DFT code and UppASD 6.0.2", "known_error": "On insulators it came within a fifth of the measured ordering temperature for 10 of 16 in our first test, but within a quarter for only 3 of 11 in a second, where it gave 0.5 to 5 times the measured one."}, "notes": ["These values belong to the calculated collinear order, which may well not be the real one, and another order would have others.", "The spins are turned slightly, with all the electrons free to relax, and the energy is mapped on E = −Σ J e·e over pairs of unit vectors, so a positive J favours parallel spins.", "The response is on a k-mesh of 75 points, with 332 empty bands and a smearing of 0.05 eV.", "The model leaves out anisotropy, which can hold a collinear order against a small gain.", "The Curie–Weiss temperature is much rougher than an ordering temperature, and can have the wrong sign where couplings compete.", "A coupling's neighbours are the number of such pairs that an atom of its first site has, on average.", "With the same couplings, quantum spins S would have mean-field and Curie–Weiss temperatures (S + 1)/S times as large as these classical ones.", "For Cr, Mn, Fe and Ni, r²SCAN's couplings are about 1.1 to 1.7 times too strong (judging by Alaei et al., arXiv:2504.15764). Classical spins order too low, which partly hides that in the temperature.", "The values leave out spin–orbit coupling.", "The remaining notes are on the crystal's structure and ground state.", "r²SCAN can choose the wrong magnetic order, or give one to a crystal that really has none."], "caution": "Some of these results are doubtful; see the notes after them.", "structure": {"cell": {"a": 11.28}, "sites": [["Cu", "24f", 0.2487, 0, 0], ["Mn", "4a", 0, 0, 0], ["Ta", "4b", 0.5, 0.5, 0.5], ["Se", "16e", 0.1201, 0.1201, 0.1201], ["Se", "16e", 0.625, 0.625, 0.625]], "relaxed_in": "r²SCAN", "starting_structure": "a calculated one, made by putting other elements into a structure from the Materials Project or the Crystallography Open Database and relaxing it with the learned potential PET-OMat"}, "values": {"neel_temperature_K": null, "mean_field_temperature_K": null, "curie_weiss_temperature_K": -172, "model_keeps_the_order": false, "magnon_bandwidth_meV": null, "mean_spins_with_what_they_induce_μB": {"Mn": 2.18}, "chief_couplings": [{"pair": "Mn–Mn", "distance_Å": 7.98, "neighbours": 12, "spins": "67% opposed", "J_meV": -3.89}]}, "ground_state": {"method": "r²SCAN", "program": "dft", "energy_above_hull_meV_per_atom": 18, "magnetic_order": "antiferromagnetic"}, "notes_on_the_results": {"notes": ["In this calculation it is an insulator, with a gap of 0.33 eV. That is judged on a k-mesh, between whose points so narrow a gap may close.", "All of one atom's couplings add up to: Mn +10.5 meV. In such a sum each counts as positive where it favours this order. The model fades them out between 7 and 14 Å, and each sum is of the faded ones, though the chief couplings are given whole. Pairs that the crystal's symmetry relates have different couplings in this order, which no Heisenberg model on a rigid lattice would give. The couplings are therefore averaged, and then add up to: Mn +14.9 meV. In the model, parallel spins lie 30 meV per spin above this order, with the structure held.", "In the model this order is stable against every small turn, so no spiral, canting or other order lies lower. That is for the averaged couplings. With those that were calculated, a small turn lowers this order's energy markedly, so a canted state or another order may lie lower.", "In a classical Monte Carlo (UppASD) it orders at 19 K, against 58 K in mean field. In two directions or three the order has next to no stiffness against a slow twist, since its couplings are weak there, or cancel. The Monte Carlo's figure then rests on what little holds the order together, and on the shape of the sample that was simulated, so it isn't given as a value. Whether and where the real crystal orders would also depend on quantum fluctuations and on the anisotropy, which is left out.", "Magnons, by UppASD's linear spin-wave theory without anisotropy: their band is 27 meV wide, and long waves travel at 23 km/s in the fastest direction and 0.89 in the slowest.", "Since the couplings that were calculated leave this order far from stable, neither its ordering temperatures nor its magnons count as values.", "In our tests this response put near neighbours' couplings up to about 4 meV too far in favour of the order that it started from. With couplings as weak as these, that can decide whether the order is stable, and raise its temperature and its magnons' energies and speeds.", "The remaining notes are on the crystal's structure and ground state.", "The ground state's band edges weren't searched for again with spin–orbit coupling, so its gap with that may be too wide.", "Calculated moments can open a gap as narrow as this crystal's in one that is really a metal, as r²SCAN's do in TaSe₂, though a real gap may also be wider."]}, "run_times": {"this_property": ["r²SCAN single point (32 atoms, 36 k-points, spin-polarised, light settings): 26 s on 16 vCPUs (AMD EPYC).", "r²SCAN single point with exchange couplings (32 atoms, 75 k-points, spin-polarised): 13 min on 32 vCPUs (AMD EPYC).", "UppASD, classical Heisenberg Monte Carlo temperature scan with the model's ground state and spin waves (2 spins and 42 couplings per cell, supercells of some thousands of spins): 28 s on 16 vCPUs (AMD EPYC).", "Together these used 7.0 vCPU-hours."]}}